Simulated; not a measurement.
{"material": "amorphous Al₂O₃", "defect": "O vacancy", "method": "These results are calculated by density functional theory, in the hybrid HSE06 unless a key names another functional. The film is modelled by 6 periodic cells, with no surface, which were chosen from 8 for a low energy and a wide gap. First the learned potential PET-MAD-S 1.6 quenched them from the melt at about 60 K/ps, with springs to keep hot anions from pairing. r²SCAN then aged each by keeping whichever of over 100 local disturbances lowered it, and r²SCAN+rVV10 relaxed it to zero stress. Plain r²SCAN then relaxed its atoms once more. Each site is a random O atom of a cell. The film only relaxes about the defect, and isn't melted or annealed with it. The search can move the defect by a bond or more, and to another place at each charge. Our plane-wave PAW DFT code relaxed each charge at fixed volume and spin, first in r²SCAN (500 eV) from distorted starts and from the neighbouring charges' structures, and then in HSE06 (450 eV) from the best of those, at the k-point (¼, ¼, ¼), with Γ too for the band edges. Spin–orbit coupling and zero-point motion are left out. Charged cells have Kumagai and Oba's correction, and vertical levels that of Gake et al., both in our own code, with the film's dielectric constants from perturbation theory in r²SCAN, at Γ in one to three of its cells. A carrier that is trapped away from the defect gets a point charge of its own, even in a neutral cell. With a distant carrier the correction is rough, and can be off by more than the error stated below.", "known_error": "In our tests, mostly on vacancies, H and main-group guests in oxides and nitrides, a site's thermodynamic level in HSE06 moved by 0.05 eV in VASP at the same structures (root mean square), by 0.2 in a cell four times as large, and by 0.2 with 60% more starts, which moved a mean of six sites by 0.1. Most hardly moved, and a few by 1 eV or more. Those starts moved HSE06's vertical levels by 0.4 eV, and formation energies in both HSE06 and r²SCAN by 0.2, apart from two sites in Si₃N₄. Where we compared them, HSE06's gaps of such cells lay from about 1.5 eV under measured ones (SiO₂ and AlN) to about 1 over (Nb₂O₅), so whether a level near an edge is in a real film's gap isn't settled.", "check_against_measurements": "In HSE06, eleven vertical levels in amorphous oxides were 0.9 eV from measured absorption, photoemission and detrapping energies (root mean square), which misses our bar of 0.6, though an absorption also has the attraction that these leave out. The error in a change was 1.2 eV, against 2.1 for predicting none. HSE06's thermodynamic levels in two silicate glasses failed against redox potentials in melts: under 80% of pairs were in order, and changes were worse than predicting none. A melt compensates each charge and these cells don't, and the errors follow the defect's charge, by about 1 eV for each unit.", "definitions": "A level is the Fermi level at which two relaxed charges are equal in energy, whatever barrier lies between them. A vertical level keeps the atoms of its first charge, and has no attraction between electron and hole. Each method's edges are its own highest filled and lowest empty levels of the same cell with nothing added. They can be tail states, and they and the film's own traps can lie on the miscoordinated atoms that a fast quench leaves. U is the level at which a charge gains an electron less that at which it loses one. It is given only at sites where every carrier is on or beside the defect, so its mean needn't be the difference of the mean levels. A carrier counts as spread if under about half of it lies in a sphere of 15 atoms' volume. So small a cell can't hold a shallow, hydrogen-like state. A state with no unpaired electron is spin-restricted. Each method has its own state of each charge, which is the lowest that it found, except that one with a spread carrier has to be 0.7 eV lower to count, and one with a carrier trapped elsewhere 0.5 eV. Charges that weren't tried can be lower, as the film itself can trap further carriers. A bond is any contact within 0.45 Å of the covalent radii's sum that no third atom bridges at over 80°. But two cations, or two anions, that have two N or O neighbours in common count as bonded only if they share a filled orbital near the gap. Formation energies have the Fermi level at the method's own valence edge, and exchange atoms with O₂ molecules. They leave out what the glass itself gained, where undoing the defect shows a gain. That as first relaxed is of the vacancy where it was made, with no search. An atom's spin or share is that in its Voronoi cell. Where a state lists contacts between the film's cations, two that have an N or O neighbour in common appear only if they share a filled orbital near the gap. A real bond can be missing from that list.", "charges_tried": ["+2", "+1", "0", "−1", "−2"], "site": "7 of 12", "place_angstrom": [7.11, 9.7, 10.31], "bonds_of_the_O_that_was_there_in_r2scan": "Al at 1.77, Al at 1.77, Al at 1.81 Å", "the_host_cells_atoms_by_number_of_bonds_in_r2scan": {"Al": {"4": 16, "5": 25, "6": 3}, "O": {"3": 57, "4": 9}}, "structure_before_relaxing_made_from_the_r2scan_host": {"lattice_angstrom": [[10.449, 0.259, -0.019], [0.262, 10.756, 0.165], [-0.018, 0.166, 10.526]], "positions_angstrom": {"Al1": [6.58, 10.98, 6.12], "Al2": [1.52, 3.31, 2.31], "Al3": [10.37, 10.93, 10.51], "Al4": [8.77, 9.14, 6.63], "Al5": [0.96, 8.06, 4.69], "Al6": [7.98, 6.15, 5.68], "Al7": [7.41, 5.79, 0.95], "Al8": [1.61, 1.05, 4.25], "Al9": [8.69, 9.91, 3.99], "Al10": [6.87, 8.11, 9.58], "Al11": [3.22, 6.97, 6.41], "Al12": [0.59, 3.12, 9.96], "Al13": [7.49, 10.69, 8.89], "Al14": [1.97, 8.17, 0.34], "Al15": [7.81, 3.78, 6.49], "Al16": [9.69, 1.61, 2.25], "Al17": [3.84, 7.44, 8.91], "Al18": [6.01, 8.2, 6.85], "Al19": [8.77, 5.45, 8.91], "Al20": [4.64, 2.1, 4.0], "Al21": [2.36, 0.94, 8.54], "Al22": [9.95, 7.95, 9.27], "Al23": [9.3, 7.01, 3.03], "Al24": [0.28, 5.63, 0.72], "Al25": [6.92, 1.86, 1.5], "Al26": [3.53, 3.02, 10.41], "Al27": [8.29, 2.46, 8.82], "Al28": [2.07, 0.73, 1.0], "Al29": [0.48, 2.52, 6.94], "Al30": [1.43, 8.69, 7.69], "Al31": [2.34, 6.33, 3.1], "Al32": [4.79, 7.46, 1.51], "Al33": [3.37, 9.71, 3.6], "Al34": [5.03, 2.28, 7.23], "Al35": [3.55, 10.23, 6.75], "Al36": [7.92, 4.07, 3.42], "Al37": [2.69, 4.0, 5.0], "Al38": [4.94, 5.2, 5.42], "Al39": [5.03, 4.35, 2.28], "Al40": [3.0, 4.25, 7.91], "Al41": [9.11, 1.53, 5.36], "Al42": [6.05, 3.78, 9.64], "Al43": [5.94, 10.16, 3.1], "Al44": [8.3, 9.64, 1.15], "O45": [1.94, 4.58, 3.37], "O46": [7.37, 9.26, 7.85], "O47": [2.87, 2.28, 4.47], "O48": [5.61, 1.81, 5.51], "O49": [8.24, 3.07, 4.85], "O50": [7.26, 5.09, 9.97], "O51": [0.45, 1.38, 5.6], "O52": [5.01, 6.96, 5.99], "O53": [10.07, 8.86, 7.75], "O54": [2.48, 8.13, 3.67], "O55": [6.75, 4.95, 2.36], "O56": [8.8, 0.74, 9.12], "O57": [8.7, 5.3, 7.07], "O58": [3.09, 5.77, 5.11], "O59": [8.58, 5.74, 4.06], "O60": [0.42, 1.44, 0.49], "O61": [3.13, 1.2, 10.1], "O62": [4.38, 0.35, 3.52], "O63": [6.9, 3.4, 7.97], "O64": [2.2, 10.81, 2.81], "O65": [1.96, 10.34, 7.85], "O66": [0.55, 2.14, 3.14], "O67": [9.4, 3.76, 9.33], "O68": [7.03, 10.84, 1.94], "O69": [7.63, 7.79, 6.01], "O70": [8.44, 10.92, 6.26], "O71": [6.68, 4.94, 5.61], "O72": [0.93, 1.95, 8.52], "O73": [2.21, 3.86, 9.5], "O74": [0.57, 3.97, 1.0], "O75": [9.1, 6.2, 1.45], "O76": [1.55, 7.63, 6.25], "O77": [3.39, 8.48, 7.52], "O78": [3.28, 6.01, 8.01], "O79": [5.64, 2.51, 2.51], "O80": [9.16, 0.23, 1.28], "O81": [1.66, 3.81, 6.61], "O82": [8.29, 7.22, 9.16], "O83": [4.59, 4.06, 4.02], "O84": [6.38, 7.2, 0.72], "O85": [4.09, 6.06, 2.31], "O86": [1.51, 6.75, 1.33], "O87": [4.86, 3.98, 0.5], "O88": [5.26, 9.76, 6.36], "O89": [4.51, 3.19, 8.81], "O90": [9.11, 2.58, 7.05], "O91": [0.46, 6.75, 3.66], "O92": [5.56, 7.6, 8.55], "O93": [9.7, 9.16, 10.57], "O94": [8.35, 2.8, 2.16], "O95": [4.81, 8.87, 2.59], "O96": [3.57, 1.15, 7.28], "O97": [8.56, 8.64, 2.68], "O98": [4.19, 3.9, 6.51], "O99": [6.98, 2.36, 10.28], "O100": [3.71, 7.99, 10.61], "O101": [1.62, 10.07, 10.91], "O102": [6.21, 0.95, 7.76], "O103": [2.65, 10.26, 5.2], "O104": [9.19, 0.72, 3.74], "O105": [2.79, 2.45, 1.48], "O106": [7.01, 10.05, 4.48], "O107": [9.82, 9.03, 5.05], "O108": [10.35, 6.18, 9.54], "O109": [1.44, 7.9, 9.27]}}, "gap_in_hse06_ev": 5.67, "gap_in_r2scan_ev": 4.57, "levels": [{"charges": "+2/+1", "above_valence_edge_in_hse06_ev": 5.48, "below_conduction_edge_in_hse06_ev": 0.19, "above_valence_edge_in_r2scan_ev": 4.56}, {"charges": "+1/0", "above_valence_edge_in_hse06_ev": 4.59, "below_conduction_edge_in_hse06_ev": 1.09, "above_valence_edge_in_r2scan_ev": 3.78}, {"charges": "0/−1", "above_valence_edge_in_hse06_ev": 5.71, "below_conduction_edge_in_hse06_ev": -0.04, "above_valence_edge_in_r2scan_ev": 4.78, "notes_on_hse06": ["Here it lies above the conduction edge, so charge −1 is at best metastable."]}, {"charges": "−1/−2", "above_valence_edge_in_hse06_ev": 5.2, "below_conduction_edge_in_hse06_ev": 0.47, "above_valence_edge_in_r2scan_ev": 4.5}, {"charges": "+2/0", "above_valence_edge_in_hse06_ev": 5.03, "below_conduction_edge_in_hse06_ev": 0.64, "above_valence_edge_in_r2scan_ev": 4.17}, {"charges": "0/−2", "above_valence_edge_in_hse06_ev": 5.46, "below_conduction_edge_in_hse06_ev": 0.21, "above_valence_edge_in_r2scan_ev": 4.64}], "vertical_levels": [{"from_charge": "+1", "to_charge": "+2", "above_valence_edge_in_hse06_ev": 3.24, "below_conduction_edge_in_hse06_ev": 2.43}, {"from_charge": "+1", "to_charge": "0", "above_valence_edge_in_hse06_ev": 6.24, "below_conduction_edge_in_hse06_ev": -0.57, "notes_on_hse06": ["Here it lies within the conduction band."]}, {"from_charge": "0", "to_charge": "+1", "above_valence_edge_in_hse06_ev": 2.23, "below_conduction_edge_in_hse06_ev": 3.44}, {"from_charge": "−1", "to_charge": "0", "above_valence_edge_in_hse06_ev": 3.59, "below_conduction_edge_in_hse06_ev": 2.08}, {"from_charge": "−1", "to_charge": "−2", "above_valence_edge_in_hse06_ev": 6.79, "below_conduction_edge_in_hse06_ev": -1.12, "notes_on_hse06": ["Here it lies within the conduction band."]}, {"from_charge": "−2", "to_charge": "−1", "above_valence_edge_in_hse06_ev": 3.26, "below_conduction_edge_in_hse06_ev": 2.41}], "u_by_charge_in_hse06_ev": {"+1": -0.89, "0": 1.13, "−1": -0.51}, "neutral_formation_energy_as_first_relaxed_in_hse06_ev": 6.36, "neutral_formation_energy_as_first_relaxed_in_r2scan_ev": 6.6, "states_in_hse06": [{"charge": "+2", "unpaired_electrons": 0, "lowest_of_the_charges_tried_at_fermi_levels": "below 5.03 eV", "formation_energy_in_hse06_ev": -3.99, "formation_energy_in_r2scan_ev": -1.94, "correction_included_in_hse06_ev": 0.4, "O_atoms_that_moved_over_1.2_angstrom_and_may_have_moved_the_defect": 1, "unpaired_electrons_tried_in_either_method": [0], "starts": {"HSE06": 1, "r²SCAN": 13}, "largest_force_ev_per_angstrom": 0.012, "relaxed_positions_of_atoms_that_moved_over_0.15_angstrom": {"Al3": [10.33, 11.1, 10.47], "Al4": [8.9, 9.28, 6.56], "Al6": [7.45, 6.54, 5.91], "Al7": [7.37, 5.7, 1.11], "Al10": [6.64, 8.15, 9.85], "Al11": [2.98, 6.78, 6.52], "Al13": [7.28, 11.4, 9.41], "Al15": [7.9, 3.87, 6.35], "Al17": [3.65, 7.54, 8.95], "Al18": [5.61, 8.24, 6.95], "Al19": [8.64, 5.54, 8.92], "Al22": [9.56, 8.08, 9.32], "Al23": [9.18, 7.09, 3.14], "Al24": [0.14, 5.74, 0.73], "Al25": [6.98, 1.64, 1.59], "Al27": [8.82, 2.6, 8.47], "Al29": [0.76, 2.52, 6.81], "Al31": [2.15, 6.4, 2.93], "Al36": [7.26, 3.56, 3.52], "Al38": [5.06, 5.08, 5.42], "Al39": [4.87, 4.51, 2.26], "Al40": [3.19, 4.2, 7.91], "Al42": [6.18, 3.62, 9.68], "Al43": [5.95, 10.06, 3.24], "O46": [7.2, 9.79, 10.18], "O49": [8.25, 2.88, 4.82], "O50": [7.28, 4.99, 10.09], "O52": [5.64, 6.67, 6.11], "O53": [10.0, 8.97, 7.87], "O55": [6.61, 4.92, 2.46], "O56": [8.82, 0.96, 9.09], "O57": [8.31, 5.5, 7.13], "O58": [3.34, 5.76, 5.21], "O59": [8.14, 6.79, 4.4], "O63": [7.2, 3.25, 8.01], "O65": [2.12, 10.19, 7.83], "O67": [9.57, 3.96, 9.27], "O68": [6.97, 10.64, 1.97], "O69": [7.47, 8.28, 6.72], "O70": [8.51, 11.01, 6.38], "O71": [6.77, 4.66, 5.2], "O74": [0.67, 4.11, 0.93], "O75": [9.02, 6.19, 1.58], "O76": [1.39, 7.54, 6.33], "O77": [3.63, 8.3, 7.14], "O79": [5.98, 2.36, 2.88], "O80": [8.99, 0.43, 1.16], "O81": [1.86, 3.85, 6.56], "O82": [8.0, 7.32, 9.24], "O84": [6.32, 7.18, 0.88], "O85": [3.93, 6.06, 2.25], "O86": [1.38, 6.88, 1.28], "O87": [4.93, 3.83, 0.6], "O90": [9.42, 2.88, 6.85], "O92": [5.39, 7.95, 8.72], "O95": [4.8, 8.78, 2.78], "O97": [8.76, 8.76, 2.58], "O98": [4.39, 3.84, 6.55], "O99": [6.65, 2.0, 10.38], "O100": [3.69, 8.11, 10.74], "O101": [1.57, 10.17, 10.77], "O102": [6.14, 0.8, 7.78], "O108": [10.17, 6.44, 9.56], "O109": [1.84, 7.89, 9.14]}}, {"charge": "+1", "unpaired_electrons": 1, "carriers": "on or beside the defect", "formation_energy_in_hse06_ev": 1.49, "formation_energy_in_r2scan_ev": 2.62, "correction_included_in_hse06_ev": -0.01, "O_atoms_that_moved_over_1.2_angstrom_and_may_have_moved_the_defect": 2, "atoms_with_most_spin": [{"atom": "Al44", "spin": 0.3, "from_where_the_vacancy_was_made_angstrom": 1.8, "bonds": "O at 1.79, O at 1.84, O at 1.90, O at 1.93, O at 2.08 Å"}, {"atom": "Al10", "spin": 0.12, "from_where_the_vacancy_was_made_angstrom": 1.7, "bonds": "O at 1.73, O at 1.74, O at 1.79, O at 1.81 Å"}], "other_minima": [{"uncorrected_energy_over_this_in_hse06_ev": -0.3, "unpaired_electrons": 1, "carriers": "some trapped elsewhere in the film"}], "unpaired_electrons_tried_in_either_method": [1], "starts": {"HSE06": 2, "r²SCAN": 27}, "largest_force_ev_per_angstrom": 0.038, "relaxed_positions_of_atoms_that_moved_over_0.15_angstrom": {"Al3": [10.36, 11.16, 10.43], "Al4": [8.87, 9.3, 6.59], "Al6": [7.41, 6.57, 5.92], "Al7": [7.33, 5.72, 1.12], "Al10": [6.68, 8.19, 9.95], "Al11": [3.02, 6.81, 6.54], "Al12": [0.72, 3.24, 9.97], "Al13": [7.33, 11.46, 9.33], "Al14": [1.69, 8.33, 0.24], "Al15": [7.92, 3.91, 6.35], "Al17": [3.63, 7.61, 9.01], "Al18": [5.6, 8.28, 7.03], "Al19": [8.62, 5.57, 8.91], "Al21": [2.3, 0.73, 8.69], "Al22": [9.43, 8.12, 9.39], "Al23": [9.17, 7.11, 3.17], "Al24": [0.08, 5.75, 0.77], "Al25": [7.03, 1.55, 1.55], "Al27": [8.89, 2.66, 8.45], "Al29": [0.8, 2.48, 6.84], "Al30": [1.23, 8.66, 7.7], "Al31": [2.09, 6.4, 2.93], "Al32": [4.58, 7.49, 1.57], "Al34": [4.94, 2.15, 7.2], "Al36": [7.27, 3.49, 3.45], "Al38": [5.07, 5.09, 5.45], "Al39": [4.85, 4.55, 2.25], "Al40": [3.21, 4.23, 7.92], "Al42": [6.21, 3.63, 9.68], "O46": [7.39, 9.84, 9.97], "O49": [8.22, 2.9, 4.82], "O50": [7.33, 4.98, 10.12], "O51": [0.56, 1.29, 5.57], "O52": [5.61, 6.68, 6.2], "O53": [9.93, 8.96, 7.91], "O55": [6.61, 4.88, 2.47], "O56": [8.87, 1.03, 9.05], "O57": [8.36, 5.53, 7.1], "O58": [3.36, 5.76, 5.24], "O59": [8.06, 6.9, 4.4], "O63": [7.26, 3.3, 8.03], "O65": [2.04, 10.18, 7.78], "O67": [9.63, 4.01, 9.24], "O68": [6.96, 10.55, 1.88], "O69": [7.44, 8.32, 6.7], "O71": [6.77, 4.72, 5.24], "O74": [0.68, 4.14, 0.95], "O75": [8.99, 6.14, 1.67], "O76": [1.41, 7.53, 6.35], "O77": [3.65, 8.33, 7.16], "O78": [3.4, 6.0, 8.09], "O79": [6.01, 2.28, 2.85], "O80": [8.98, 0.39, 1.1], "O81": [1.88, 3.83, 6.59], "O82": [7.91, 7.29, 9.13], "O84": [6.13, 7.04, 0.83], "O85": [3.85, 6.06, 2.26], "O86": [1.3, 6.92, 1.31], "O87": [4.94, 3.86, 0.6], "O89": [4.67, 3.18, 8.81], "O90": [9.46, 2.91, 6.82], "O91": [0.37, 6.64, 3.74], "O92": [5.36, 8.09, 8.82], "O93": [10.06, 9.27, 10.56], "O95": [4.77, 8.75, 2.78], "O97": [8.97, 8.81, 2.64], "O98": [4.36, 3.82, 6.53], "O99": [6.67, 2.0, 10.35], "O100": [3.53, 8.18, 10.78], "O101": [1.67, 10.34, 10.54], "O107": [9.88, 9.14, 5.14], "O108": [10.1, 6.49, 9.62], "O109": [1.82, 7.87, 9.12]}}, {"charge": "0", "unpaired_electrons": 0, "carriers": "on or beside the defect", "lowest_of_the_charges_tried_at_fermi_levels": "above 5.03 eV and below 5.46 eV", "formation_energy_in_hse06_ev": 6.08, "formation_energy_in_r2scan_ev": 6.41, "O_atoms_that_moved_over_1.2_angstrom_and_may_have_moved_the_defect": 2, "shortest_new_or_shortened_unbridged_contacts_between_the_films_cations": ["Al4–Al13 at 2.62 Å"], "other_minima": [{"uncorrected_energy_over_this_in_hse06_ev": 0.28, "unpaired_electrons": 0}], "unpaired_electrons_tried_in_either_method": [0, 2], "starts": {"HSE06": 2, "r²SCAN": 38}, "largest_force_ev_per_angstrom": 0.009, "relaxed_positions_of_atoms_that_moved_over_0.15_angstrom": {"Al10": [6.73, 8.05, 9.72], "Al13": [7.63, 10.53, 8.71], "Al17": [3.67, 7.51, 8.93], "Al18": [5.86, 8.16, 6.85], "Al22": [9.74, 8.0, 9.27], "O46": [9.1, 11.51, 9.27], "O56": [6.89, -1.09, 10.08], "O69": [7.56, 7.84, 6.23], "O82": [8.14, 7.26, 9.11], "O92": [5.47, 7.74, 8.58], "O108": [10.27, 6.31, 9.55], "O109": [1.77, 7.86, 9.22]}}, {"charge": "−1", "unpaired_electrons": 1, "carriers": "on or beside the defect", "formation_energy_in_hse06_ev": 11.79, "formation_energy_in_r2scan_ev": 11.19, "correction_included_in_hse06_ev": 0.27, "O_atoms_that_moved_over_1.2_angstrom_and_may_have_moved_the_defect": 1, "shortest_new_or_shortened_unbridged_contacts_between_the_films_cations": ["Al13–Al27 at 2.59 Å", "Al3–Al27 at 2.73 Å"], "atoms_with_most_spin": [{"atom": "Al3", "spin": 0.35, "from_where_the_vacancy_was_made_angstrom": 3.5, "bonds": "O at 1.78, O at 1.82, O at 1.88, O at 2.14, Al at 2.73 Å"}, {"atom": "Al27", "spin": 0.18, "from_where_the_vacancy_was_made_angstrom": 4.1, "bonds": "O at 1.83, O at 1.85, O at 2.05, Al at 2.59, Al at 2.73 Å"}, {"atom": "Al13", "spin": 0.17, "from_where_the_vacancy_was_made_angstrom": 2.1, "bonds": "O at 1.73, O at 1.82, O at 1.83, Al at 2.59 Å"}], "unpaired_electrons_tried_in_either_method": [1], "starts": {"HSE06": 1, "r²SCAN": 49}, "largest_force_ev_per_angstrom": 0.012, "relaxed_positions_of_atoms_that_moved_over_0.15_angstrom": {"Al1": [6.59, 10.9, 6.4], "Al3": [10.48, 10.76, 10.51], "Al10": [6.99, 8.42, 9.29], "Al13": [7.28, 11.52, 9.38], "Al25": [6.85, 1.77, 1.6], "Al27": [9.26, 1.94, 8.66], "Al29": [0.54, 2.61, 6.78], "Al43": [5.96, 10.06, 3.24], "O46": [7.28, 9.31, 7.67], "O56": [6.95, -0.84, 10.07], "O63": [6.61, 3.37, 7.83], "O68": [7.07, 10.75, 2.08], "O72": [0.82, 2.0, 8.42], "O96": [3.45, 1.23, 7.22], "O99": [6.52, 2.08, 10.39], "O101": [1.7, 9.99, 11.06], "O102": [5.93, 0.87, 7.88], "O106": [7.04, 9.91, 4.6]}}, {"charge": "−2", "unpaired_electrons": 0, "carriers": "on or beside the defect", "lowest_of_the_charges_tried_at_fermi_levels": "above 5.46 eV", "formation_energy_in_hse06_ev": 16.99, "formation_energy_in_r2scan_ev": 15.69, "correction_included_in_hse06_ev": 0.84, "O_atoms_that_moved_over_1.2_angstrom_and_may_have_moved_the_defect": 2, "shortest_new_or_shortened_unbridged_contacts_between_the_films_cations": ["Al6–Al23 at 2.55 Å", "Al4–Al13 at 2.60 Å"], "unpaired_electrons_tried_in_either_method": [0], "starts": {"HSE06": 1, "r²SCAN": 45}, "largest_force_ev_per_angstrom": 0.018, "relaxed_positions_of_atoms_that_moved_over_0.15_angstrom": {"Al2": [1.31, 3.35, 2.3], "Al4": [8.76, 9.23, 6.77], "Al6": [8.06, 6.37, 5.66], "Al7": [7.46, 5.77, 1.12], "Al10": [6.7, 7.99, 9.75], "Al13": [7.61, 10.52, 8.72], "Al16": [9.64, 1.47, 2.25], "Al17": [3.65, 7.5, 8.94], "Al18": [5.85, 8.17, 6.89], "Al22": [9.67, 7.99, 9.25], "Al23": [9.42, 6.19, 3.51], "Al24": [0.17, 5.75, 0.81], "Al25": [6.75, 1.82, 1.39], "Al36": [8.04, 3.74, 3.32], "Al43": [6.1, 10.0, 3.09], "O46": [7.08, 9.63, 10.22], "O49": [8.01, 2.9, 4.88], "O55": [6.82, 4.82, 2.46], "O59": [9.58, 4.48, 3.39], "O62": [4.49, 0.24, 3.51], "O66": [0.57, 1.97, 3.04], "O68": [6.83, 10.87, 1.75], "O69": [7.54, 7.92, 6.32], "O71": [6.78, 5.08, 5.54], "O75": [9.07, 6.33, 1.62], "O82": [8.09, 7.23, 9.07], "O91": [0.57, 6.6, 3.75], "O92": [5.44, 7.7, 8.6], "O94": [8.23, 2.51, 2.08], "O95": [4.86, 8.76, 2.7], "O97": [8.02, 8.86, 2.67], "O105": [2.63, 2.51, 1.43], "O106": [7.04, 10.17, 4.57], "O108": [10.21, 6.32, 9.61], "O109": [1.8, 7.85, 9.22]}}]}